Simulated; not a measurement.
{"formula": "K3Ce3HfS8", "space_group": "R-3m", "property": "magnetic ordering temperature, exchange couplings and magnons", "method": {"name": "r²SCAN linear response, with a classical Monte Carlo", "program": "The DFT code and UppASD 6.0.2", "known_error": "Our tests had too few crystals with such spins to give its error."}, "notes": ["These values belong to the calculated collinear order, which may well not be the real one, and another order would have others.", "The spins are turned slightly, with all the electrons free to relax, and the energy is mapped on E = −Σ J e·e over pairs of unit vectors, so a positive J favours parallel spins.", "The response is on a k-mesh of 64 points, with 162 empty bands and a smearing of 0.05 eV.", "The Curie–Weiss temperature is much rougher than an ordering temperature, and can have the wrong sign where couplings compete.", "With the same couplings, quantum spins S would have mean-field and Curie–Weiss temperatures (S + 1)/S times as large as these classical ones.", "The remaining notes are on the crystal's structure and ground state.", "r²SCAN leaves the 4f electron of trivalent Ce at the Fermi level, which can make an insulator a metal. A partly filled 4f shell has several states in r²SCAN, and a calculation can end in one that is up to 0.1 eV per atom above the lowest.", "Beside the open 4f shell of trivalent Ce, Eu or Yb, the gap in r²SCAN+rVV10 usually opens at the 4f levels, and was 4 to 8 times too narrow in our tests on five oxides.", "r²SCAN+rVV10 can choose the wrong magnetic order, or give one to a crystal that really has none."], "caution": "Some of these results are doubtful; see the notes after them.", "values": {"curie_temperature_K": null}, "structure": {"cell": {"a": 8.198, "c": 22.058}, "sites": [["K", "9d", 0.5, 0, 0.5], ["Ce", "9e", 0.5, 0, 0], ["Hf", "3a", 0, 0, 0], ["S", "6c", 0, 0, 0.2629], ["S", "18h", 0.1515, 0.8485, 0.0652]], "relaxed_in": "r²SCAN+rVV10", "starting_structure": "a calculated one from the Alexandria database"}, "ground_state": {"method": "r²SCAN+rVV10", "program": "dft", "energy_above_hull_meV_per_atom": 23, "magnetic_order": "ferrimagnetic", "kind_of_order_is_decided_in_this_method": false}, "notes_on_the_results": {"notes": ["Because of the f moments of Ce, none of the figures below is given as a value.", "In this calculation it is an insulator. Its spins are Ce 1.00 μB, with what they induce around them. Spin–orbit coupling is left out, and the functional describes the f moments of Ce badly, so what follows may be far from the truth.", "The chief couplings in meV, each with the first atom's number of such neighbours and how their spins lie: Ce–Ce +0.07 (4 at 4.10 Å, 67% opposed), +0.08 (4 at 7.10 Å, 67% opposed), −0.02 (6 at 8.20 Å, parallel).", "All of one atom's couplings add up to: Ce −0.26 meV. In such a sum each counts as positive where it favours this order. The model fades them out between 7 and 14 Å, and each sum is of the faded ones, though the chief couplings are given whole. Pairs that the crystal's symmetry relates have different couplings in this order, which no Heisenberg model on a rigid lattice would give. The couplings are therefore averaged, and then add up to: Ce −0.31 meV. In the model, parallel spins lie 0.40 meV per spin below this order, with the structure held.", "Cooled in UppASD, the model ends in another collinear order, 0.40 meV per spin below this order. In that state the Ce–Ce pairs at 4.10 Å that are opposed in this order have a mean cosine of +1.00, and the Ce–Ce pairs at 7.10 Å that are opposed in this order have a mean cosine of +1.00. That is for the averaged couplings. With those that were calculated, a small turn lowers this order's energy markedly, so a canted state or another order may lie lower.", "In a classical Monte Carlo (UppASD) the cooled state orders at 1.1 K, against 1.9 K in mean field. That state isn't the collinear order that was calculated. Couplings from small turns may not hold so far from the calculated order, so they suggest only that turning some spins would lower it. In one direction its order has next to no stiffness, since its layers or chains are hardly coupled or since couplings cancel, and a lone layer or chain of such spins never quite orders. So the Monte Carlo's figure is only an estimate: the temperature at which the order spreads across the finite sample that was simulated, or across one of its layers. Whether and where the real crystal orders would depend on its anisotropy and on quantum fluctuations, which are left out. The Curie–Weiss temperature is +1.9 K for these classical spins. In a ferrimagnet the Curie–Weiss temperature describes only the susceptibility far above the transition, and says little about the transition itself.", "In our tests this response put near neighbours' couplings up to about 4 meV too far in favour of the order that it started from. With couplings as weak as these, that can decide whether the order is stable, and raise its temperature and its magnons' energies and speeds.", "The remaining notes are on the crystal's structure and ground state.", "The magnetic order is undecided, since the states that were compared may fill their orbitals differently."]}, "run_times": {"this_property": ["r²SCAN single point (15 atoms, 50 k-points, spin-polarised, light settings): 67 s on 16 vCPUs (Intel Xeon).", "r²SCAN single point with exchange couplings (15 atoms, 4×4×4 k-mesh, spin-polarised): 6.2 min on 32 vCPUs (Intel Xeon).", "UppASD, classical Heisenberg Monte Carlo temperature scan with the model's ground state (3 spins and 105 couplings per cell, supercells of some thousands of spins): 35 s on 16 vCPUs (Intel Xeon).", "Together these used 3.8 vCPU-hours."]}}